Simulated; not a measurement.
{"property": "formation energy and charge levels of a defect in a 2D semiconductor or insulator", "host": "monolayer MoSe₂ (2H)", "formula": "MoSe2", "defect": "Ni on a site of Mo beside a vacancy on a site of Se", "symbol": "Ni_Mo–v_Se", "series": ["Atoms on a site of Mo, beside a vacancy on a site of Se, in monolayer MoSe₂, with what is put in changing", "Monolayers with Ni on the site of a cation beside a vacancy on the site of an anion, with the host changing"], "method": "Plane-wave PAW DFT in our DFT code, on a free-standing monolayer that repeats only in its plane, with no symmetry and no vibrations. r²SCAN+rVV10 made 94 rough relaxations in a cell of 48 sites at one k-point, from different sites, remade bonds, random moves and net spins, and from the lowest neutral shapes among 120 relaxations in a learned potential. The search had no starts from the learned potential PET-MAD. In 3,051 other cases its starts gave a neutral form over 0.1 eV (4% of a typical gap) below the other first starts' in 1.0%, and such a form of another defect in 2.4%. That test covered only neutral states. r²SCAN+rVV10 relaxed the lowest few at each charge in the main cell of 108 sites at Γ, and HSE06, which has no dispersion here, relaxed the lowest few of those, and each charge's shape at the next. r²SCAN+rVV10 also tried HSE06's lowest. rev-vdW-DF2 relaxed only r²SCAN+rVV10's lowest, or failing that HSE06's. Each of these three functionals has its own lattice, which is held. Forces were brought under 0.025 eV/Å. The charges from −2 to +2 were tried. The screened hybrid is a single point on HSE06's structure. It is r²SCAN with a share of exact exchange that follows the sheet's calculated screening, from 6% at short range to 100% at long range. Spin–orbit coupling is only in the values that name it, which are single points with any moment along the normal. Each listed charge's lowest state in the main cell was tested by our DFT code's search for lower electronic states. A charged cell is corrected to a lone defect by our own form of the dielectric-slab correction (after Komsa and others, Phys. Rev. X 4, 031044), with r²SCAN+rVV10's static polarisabilities and the far atoms' potentials.", "lab_check_and_known_error": "This kind missed its lab check for levels, sites and ionisation energies, and passed it for the type of doping. The levels were measured by tunnelling in Mo and W dichalcogenides on substrates, while these sheets are free, and are themselves uncertain by 0.1 to 0.35 eV. With spin–orbit shifts added, HSE06's one-electron levels missed 21 measured depths by 0.30 eV on average (14% of the gap, against a mark of 10%), mostly by being shallower, and ordered 87% of clearly different pairs rightly. Its charge transition levels missed 12 by 0.29 eV (15%), the screened hybrid's by 0.27 (14%), and both ordered only 55% rightly. HSE06 had the measured type of doping in 24 of 26 cases, and the site, shape or spin in 10 of 14, some of them measured on thicker crystals, and two hosts' ionisation energies missed by 3% on average. Before doubtful measurements were set aside those were 25 of 29, 10 of 15 and, for three hosts, 6%. No formation energy was checked against a measurement. In r²SCAN+rVV10, and mostly in Mo and W dichalcogenides, a cell about twice as large moved formation energies and levels by 0.02 eV on average (under 1% of the mean energy or gap), though a shallow carrier's can move by 0.2. In that functional VASP repeated 49 formation energies to 0.02 eV on average (0.7% of their mean size), and 99 levels to under 0.01 eV (0.3% of the gap). In 59 cases from across this kind, a search with three times the starts found an HSE06 state that was over 0.1 eV lower (4% of a typical gap) at 10 of 195 charges, by up to 0.85 eV, though at none in a Mo or W dichalcogenide.", "definitions": "A defect counts as named while its guests stay near their sites and no other atom leaves its own by most of a bond. Other defects of the same atoms, such as swaps, weren't searched in full. Charge transition levels are thermodynamic, between the lowest shapes and spins found at each charge, and include the weakly screened energy of charging a sheet in vacuum. Of the band gaps, only the screened hybrid's and G₀W₀'s have that energy too, so a level just beyond another method's edge (a negative depth) can be inside a free sheet's gap. The screened hybrid's depths can be a few tenths of an eV too large, as its gap is mostly wider than G₀W₀'s and lacks spin–orbit coupling. A substrate or a dielectric would narrow the gap, and make donors and acceptors shallower. A carrier spreads over the cell if its mean weight on the outer half of the atoms is over 60% of that on all. A charge that is only such a carrier isn't counted, and a method that doesn't hold a charge has no value for its levels. A defect that is positive at mid-gap acts as a donor, and one that is negative as an acceptor, while a neutral one may still be a deep trap. There two charges are given where a level lies within 0.1 eV, and a neutral defect's spread carrier counts as given up. The screening length is 2π times the in-plane polarisability. One-electron levels are Kohn–Sham eigenvalues above that method's valence band, aligned by the far atoms with no charge correction. They're among the ten bands on either side of the last filled one, less those that spread over the cell. Without spin or spin–orbit coupling each holds two electrons. HSE06's solid reservoirs have r²SCAN+rVV10's cells, which are scaled to its own minimum unless they hold layers, chains or molecules. In a limit that is rich in one of the host's elements, the monolayer sets the other's, and no further compound is considered. A method in which the monolayer is unstable against its elements has no such limits. Heights count from the bent sheet, and nearest atoms are in Å from the defect's middle, with z along the normal. Moments are Hirshfeld's. A small v is a vacancy.", "notes": ["The functionals differ over magnetic metals, and HSE06 suits them least, so formation energies from metallic Ni are less sure, though the levels don't rest on that. In HSE06, r²SCAN+rVV10 and rev-vdW-DF2 that metal has 0.9, 0.7 and 0.6 μB, and a cohesion of 3.4, 4.8 and 4.9 eV an atom.", "Ni_Mo–v_Se(0) has opposed moments in HSE06, which favours them, so it may be a broken-symmetry stand-in for the true spin state. Its largest moment is 0.3 μB there, and 0.0 in r²SCAN+rVV10.", "Ni_Mo–v_Se(-1) is counted, in r²SCAN+rVV10 and the runs that start from it, with another shape. There: One Se lies in the sheet's middle plane, in a hollow, with 1 Ni at 2.28 Å and 2 Mo at 2.36 Å. One Ni lies 0.73 Å sideways from a site of Mo, with 5 Se at 2.28 and 2.31 (×4) Å and 2 Mo at 2.77 Å. A site of Se is empty, and around it Mo–Mo is 3.83 Å, against 3.30 Å in the perfect sheet. A site of Se is empty, and around it Mo–Mo is 3.83 Å, against 3.30 Å in the perfect sheet.", "Ni_Mo–v_Se(-1) has opposed moments in HSE06, which favours them, so it may be a broken-symmetry stand-in for the true spin state. Its largest moment is 0.6 μB there, and 0.7 in r²SCAN+rVV10.", "Ni_Mo–v_Se(-2) has another spin within 0.05 eV in HSE06, so its spin is undecided.", "Ni_Mo–v_Se(-2) has opposed moments in HSE06, which favours them, so it may be a broken-symmetry stand-in for the true spin state. Its largest moment is 1.1 μB there, and 0.8 in r²SCAN+rVV10.", "In HSE06 the level to the charge +2 lies well inside the valence band, and isn't listed.", "In the screened hybrid the charge -2 is stable over less than 0.15 eV, which is within the method's error."], "host_values": {"lattice_constants_Å": {"HSE06": [3.281], "r²SCAN+rVV10": [3.304], "rev-vdW-DF2": [3.304]}, "bonds_in_HSE06_Å": {"Mo–Se": [2.51]}, "band_gap_eV": {"HSE06": 1.98, "screened hybrid": 2.44, "r²SCAN+rVV10": 1.57, "rev-vdW-DF2": 1.49, "r²SCAN+rVV10 with spin–orbit coupling": 1.46, "G₀W₀ from r²SCAN, on HSE06's structure": 2.18}, "valence_band_from_the_vacuum_eV": {"HSE06": -5.72, "screened hybrid": -5.99, "r²SCAN+rVV10": -5.58, "rev-vdW-DF2": -5.53, "r²SCAN+rVV10 with spin–orbit coupling": -5.48}, "static_screening_length_in_r²SCAN+rVV10_Å": 49.5, "carriers_trapped_by_the_perfect_sheet": {"about": "In the same cells and methods, the sheet with no defect was searched for a pair of holes or of electrons that traps itself, from joined atoms and broken bonds, and in HSE06 for a single carrier, from a few distortions. A positive depth means that they are lower trapped than in the band, and a negative one that the state is metastable. No barrier to trapping was calculated, and none of this was checked against a measurement.", "states": [{"carriers": "an electron", "structure_in_HSE06": "No bond is made or broken. The largest moment is 0.53 μB, on Mo.", "transition": "(0/-1)", "below_the_conduction_band_eV": {"HSE06": -0.29, "screened hybrid": -0.07}}]}, "formation_energy_eV_per_formula_unit": {"HSE06": -2.31, "r²SCAN+rVV10": -2.05, "rev-vdW-DF2": -1.85}}, "formation_energy_when_neutral_eV": {"from fcc Ni, bcc Mo and solid Se (P3_121)": {"HSE06": 4.97, "r²SCAN+rVV10": 4.84, "rev-vdW-DF2": 4.65}, "on the two limits": "They are lower bounds, since a guest's own compounds with the host's elements may form first, which can raise them by several eV.", "Mo-rich, with Ni from fcc Ni": {"HSE06": 3.82, "r²SCAN+rVV10": 3.82, "rev-vdW-DF2": 3.72}, "Se-rich, with Ni from fcc Ni": {"HSE06": 2.66, "r²SCAN+rVV10": 2.8, "rev-vdW-DF2": 2.8}}, "energy_to_part_it_into_its_two_neutral_defects_eV": {"HSE06": 1.91, "r²SCAN+rVV10": 1.78, "rev-vdW-DF2": 1.7}, "charge_with_the_Fermi_level_at_mid_gap": {"HSE06": "0", "screened hybrid": "0", "r²SCAN+rVV10": "0", "rev-vdW-DF2": "0"}, "charges_stable_within_the_gap": {"HSE06": [1, 0, -1], "screened hybrid": [1, 0, -1, -2]}, "charge_transition_levels": [{"transition": "(+1/0)", "from_the_vacuum_eV": {"HSE06": -5.42, "screened hybrid": -5.4, "r²SCAN+rVV10": -5.42, "rev-vdW-DF2": -5.44, "r²SCAN+rVV10 with spin–orbit coupling": -5.41}, "above_the_valence_band_eV": {"HSE06": 0.3, "screened hybrid": 0.58, "r²SCAN+rVV10": 0.16, "rev-vdW-DF2": 0.1, "r²SCAN+rVV10 with spin–orbit coupling": 0.07}, "below_the_conduction_band_eV": {"HSE06": 1.68, "screened hybrid": 1.85, "r²SCAN+rVV10": 1.41, "rev-vdW-DF2": 1.4, "r²SCAN+rVV10 with spin–orbit coupling": 1.39}}, {"transition": "(0/-1)", "caution": "Some of these results are doubtful; see the notes after them.", "from_the_vacuum_eV": {"HSE06": -4.43, "screened hybrid": -4.39, "r²SCAN+rVV10": -4.51, "rev-vdW-DF2": -4.36, "r²SCAN+rVV10 with spin–orbit coupling": -4.51}, "above_the_valence_band_eV": {"HSE06": 1.3, "screened hybrid": 1.6, "r²SCAN+rVV10": 1.07, "rev-vdW-DF2": 1.17, "r²SCAN+rVV10 with spin–orbit coupling": 0.97}, "below_the_conduction_band_eV": {"HSE06": 0.68, "screened hybrid": 0.84, "r²SCAN+rVV10": 0.5, "rev-vdW-DF2": 0.32, "r²SCAN+rVV10 with spin–orbit coupling": 0.49}, "notes_on_the_results": {"caution": ["At the charge -1, r²SCAN+rVV10 has another shape or spin than HSE06, and rev-vdW-DF2 starts from that."]}}, {"transition": "(-1/-2)", "from_the_vacuum_eV": {"HSE06": -3.6, "screened hybrid": -3.58, "r²SCAN+rVV10": -3.58, "rev-vdW-DF2": -3.54, "r²SCAN+rVV10 with spin–orbit coupling": -3.57}, "above_the_valence_band_eV": {"HSE06": 2.13, "screened hybrid": 2.41, "r²SCAN+rVV10": 2.0, "rev-vdW-DF2": 2.0, "r²SCAN+rVV10 with spin–orbit coupling": 1.91}, "below_the_conduction_band_eV": {"HSE06": -0.15, "screened hybrid": 0.03, "r²SCAN+rVV10": -0.43, "rev-vdW-DF2": -0.5, "r²SCAN+rVV10 with spin–orbit coupling": -0.45}, "notes_on_the_results": {"caution": ["In HSE06 and the screened hybrid the perfect sheet's own level for trapped electrons is deeper than this one or within 0.2 eV of it, so in this step the defect holds them little better, if at all. At the charge -1, r²SCAN+rVV10 has another shape or spin than HSE06, and rev-vdW-DF2 starts from that."]}}], "agreement_of_the_methods": "HSE06, r²SCAN+rVV10 and rev-vdW-DF2 agree on the sign of the formation energy from the elements, and span 0.32 eV, or 6% of the largest. HSE06, screened hybrid, r²SCAN+rVV10 and rev-vdW-DF2 agree on its charge at mid-gap. From the vacuum, the 4 functionals' (+1/0) levels span 0.04 eV, or 2% of HSE06's gap. From the vacuum, the 4 functionals' (0/-1) levels span 0.15 eV, or 8% of HSE06's gap. From the vacuum, the 4 functionals' (-1/-2) levels span 0.06 eV, or 3% of HSE06's gap.", "states": [{"charge": 1, "method": "HSE06", "net_spin_μB": 1, "structure": "One Ni lies 0.15 Å along the normal and 0.54 Å sideways from a site of Mo, with 5 Se at 2.33 (×4) and 2.48 Å and 2 Mo at 2.86 and 2.89 Å. A site of Se is empty, and around it Mo–Mo is 3.34 Å, against 3.28 Å in the perfect sheet. The two sites are 2.52 Å apart.", "largest_moments_μB": ["Mo 0.67", "Mo 0.33", "Mo -0.24", "Mo 0.15", "Ni 0.06", "Mo 0.05"], "Bader_charges_e": ["Ni +0.31"], "one_electron_levels_in_the_gap_eV": {"HSE06": ["0.15: up, filled, 69% on Mo, 29% on Se", "1.06: up, empty, 57% on Mo, 30% on Se, 13% on Ni", "1.22: up, empty, 60% on Mo, 36% on Se, 5% on Ni", "1.72: up, empty, 50% on Mo, 37% on Se, 13% on Ni", "1.82: up, empty, 44% on Se, 36% on Mo, 20% on Ni", "1.95: up, empty, 71% on Mo, 28% on Se", "0.03: down, filled, 70% on Mo, 29% on Se", "0.94: down, empty, 65% on Mo, 30% on Se", "1.18: down, empty, 53% on Mo, 32% on Se, 16% on Ni", "1.44: down, empty, 62% on Mo, 34% on Se", "1.72: down, empty, 67% on Mo, 29% on Se", "1.85: down, empty, 54% on Se, 29% on Ni, 18% on Mo"], "r²SCAN+rVV10 with spin–orbit coupling": ["0.06 (×2): filled", "0.47: empty", "0.60: empty", "0.68: empty", "0.85: empty", "0.92: empty", "1.03: empty", "1.09: empty", "1.16 (×2): empty", "1.41: empty"]}, "charge_correction_eV": 0.71, "nearest_atoms": ["Ni -0.03 -1.22 -0.20", "Se 0.04 0.99 -1.34", "Se 1.58 -1.51 1.46", "Se -1.71 -1.70 -1.74", "Se 1.70 -1.65 -1.70", "Se -1.60 -1.57 1.49", "Mo -1.62 2.25 -0.09", "Mo 1.72 2.22 -0.08", "Mo -1.67 -3.55 -0.06", "Mo 1.71 -3.52 -0.06", "Se -3.19 1.22 1.58", "Se -1.58 4.03 1.65", "Se 1.65 4.02 1.64", "Se 3.28 1.24 1.61", "Mo -3.32 -0.68 -0.08", "Mo 3.37 -0.62 -0.08", "Se 0.03 -4.49 -1.69", "Se 0.02 -4.43 1.60"], "next_states_found": [{"higher_by_eV": {"HSE06": 0.19}, "net_spin_μB": 3, "structure": "One Se lies 1.65 Å inwards and 0.30 Å sideways from a site of Se, with 1 Ni at 2.29 Å and 2 Mo at 2.35 Å. One Ni lies 0.70 Å sideways from a site of Mo, with 5 Se at 2.29 and 2.32 (×4) Å and 2 Mo at 2.78 Å. A site of Se is empty, and around it Mo–Mo is 3.77 Å, against 3.28 Å in the perfect sheet."}, {"higher_by_eV": {"HSE06": 0.2}, "net_spin_μB": 3, "structure": "One Ni lies 0.13 Å along the normal and 0.56 Å sideways from a site of Mo, with 5 Se at 2.33 (×4) and 2.57 Å and 2 Mo at 2.89 Å. A site of Se is empty, and around it Mo–Mo is 3.32 Å, against 3.28 Å in the perfect sheet. The two sites are 2.52 Å apart."}]}, {"charge": 0, "method": "HSE06", "net_spin_μB": 0, "structure": "One Ni lies 0.16 Å along the normal and 0.59 Å sideways from a site of Mo, with 5 Se at 2.32 (×4) and 2.46 Å and 2 Mo at 2.84 Å. A site of Se is empty, and around it Mo–Mo is 3.40 Å, against 3.28 Å in the perfect sheet. The two sites are 2.51 Å apart.", "largest_moments_μB": ["Mo -0.34", "Mo 0.34", "Mo 0.33", "Mo -0.33"], "Bader_charges_e": ["Ni +0.33"], "one_electron_levels_in_the_gap_eV": {"HSE06": ["0.06: up, filled, 69% on Mo, 30% on Se", "0.31: up, filled, 67% on Mo, 31% on Se", "1.29: up, empty, 55% on Mo, 31% on Se, 14% on Ni", "1.56: up, empty, 59% on Mo, 36% on Se, 5% on Ni", "1.83: up, empty, 68% on Mo, 28% on Se", "0.06: down, filled, 69% on Mo, 30% on Se", "0.31: down, filled, 67% on Mo, 31% on Se", "1.29: down, empty, 55% on Mo, 31% on Se, 14% on Ni", "1.56: down, empty, 59% on Mo, 36% on Se, 5% on Ni", "1.83: down, empty, 68% on Mo, 28% on Se"], "r²SCAN+rVV10 with spin–orbit coupling": ["0.10 (×2): filled", "0.29 (×2): filled", "0.80 (×2): empty", "1.11 (×2): empty", "1.17 (×2): empty", "1.28 (×2): empty"]}, "nearest_atoms": ["Ni 0.00 -1.24 -0.21", "Se 0.00 0.97 -1.30", "Se 1.60 -1.50 1.45", "Se -1.60 -1.50 1.45", "Se 1.72 -1.64 -1.72", "Se -1.72 -1.64 -1.72", "Mo 1.70 2.21 -0.08", "Mo -1.70 2.21 -0.08", "Mo 1.72 -3.50 -0.07", "Mo -1.72 -3.50 -0.07", "Se -1.62 4.03 1.64", "Se 1.62 4.03 1.64", "Se 3.26 1.26 1.62", "Se -3.26 1.26 1.62", "Mo 3.38 -0.59 -0.09", "Mo -3.38 -0.59 -0.09", "Se 0.00 -4.44 -1.68", "Se 0.00 -4.38 1.58"], "next_states_found": [{"higher_by_eV": {"HSE06": 0.15}, "net_spin_μB": 2, "structure": "One Ni lies 0.14 Å along the normal and 0.57 Å sideways from a site of Mo, with 5 Se at 2.32 (×4) and 2.57 Å and 3 Mo at 2.87, 2.89 and 3.31 Å. A site of Se is empty, and around it Mo–Mo is 3.28 Å, against 3.28 Å in the perfect sheet. The two sites are 2.51 Å apart."}, {"higher_by_eV": {"HSE06": 0.2}, "net_spin_μB": 2, "structure": "One Se lies in the sheet's middle plane, in a hollow, with 1 Ni at 2.27 Å and 2 Mo at 2.34 and 2.37 Å. One Ni lies 0.73 Å sideways from a site of Mo, with 5 Se at 2.27 and 2.31 (×4) Å and 2 Mo at 2.75 and 2.78 Å. A site of Se is empty, and around it Mo–Mo is 3.75 Å, against 3.28 Å in the perfect sheet. A site of Se is empty, and around it Mo–Mo is 3.75 Å, against 3.28 Å in the perfect sheet. Its moments are opposed (a broken-symmetry state), so this isn't a true gap between multiplets."}]}, {"charge": -1, "method": "HSE06", "net_spin_μB": 1, "structure": "One Ni lies 0.14 Å along the normal and 0.64 Å sideways from a site of Mo, with 5 Se at 2.30 (×2), 2.32 (×2) and 2.57 Å and 2 Mo at 2.83 Å. A site of Se is empty, and around it Mo–Mo is 3.35 Å, against 3.28 Å in the perfect sheet. The two sites are 2.52 Å apart.", "largest_moments_μB": ["Mo 0.57", "Mo 0.56", "Mo -0.46", "Mo -0.46", "Ni 0.37", "Mo 0.20", "Mo 0.20"], "Bader_charges_e": ["Ni +0.37"], "one_electron_levels_in_the_gap_eV": {"HSE06": ["0.33: up, filled, 68% on Mo, 30% on Se", "0.67: up, filled, 55% on Mo, 34% on Se, 11% on Ni", "1.65: up, empty, 72% on Mo, 27% on Se", "1.71: up, empty, 61% on Mo, 35% on Se", "0.28: down, filled, 69% on Mo, 28% on Se", "0.54: down, filled, 63% on Mo, 34% on Se", "1.65: down, empty, 66% on Mo, 30% on Se", "1.76: down, empty, 49% on Mo, 32% on Se, 19% on Ni"], "r²SCAN+rVV10 with spin–orbit coupling": ["0.29: filled", "0.33 (×2): filled", "0.39: filled", "0.50: filled", "1.02 (×2): empty", "1.26: empty", "1.33: empty", "1.37: empty", "1.42: empty"]}, "charge_correction_eV": 0.71, "nearest_atoms": ["Ni 0.00 -1.27 -0.18", "Se 0.00 1.05 -1.29", "Se 1.59 -1.51 1.47", "Se -1.59 -1.51 1.47", "Se 1.69 -1.63 -1.72", "Se -1.69 -1.63 -1.72", "Mo -1.67 2.30 -0.10", "Mo 1.67 2.30 -0.10", "Mo 1.70 -3.53 -0.06", "Mo -1.70 -3.53 -0.06", "Se 3.22 1.27 1.59", "Se -3.22 1.27 1.59", "Se -1.62 4.09 1.63", "Se 1.62 4.09 1.63", "Mo 3.36 -0.60 -0.08", "Mo -3.36 -0.60 -0.08", "Se 0.00 -4.45 -1.68", "Se 0.00 -4.40 1.60"], "next_states_found": [{"higher_by_eV": {"HSE06": 0.01}, "net_spin_μB": 1, "structure": "One Se lies in the sheet's middle plane, in a hollow, with 1 Ni at 2.27 Å and 2 Mo at 2.35 Å. One Ni lies 0.73 Å sideways from a site of Mo, with 5 Se at 2.27 and 2.30 (×4) Å and 2 Mo at 2.76 Å. A site of Se is empty, and around it Mo–Mo is 3.79 Å, against 3.28 Å in the perfect sheet. A site of Se is empty, and around it Mo–Mo is 3.79 Å, against 3.28 Å in the perfect sheet. Its moments are opposed (a broken-symmetry state), so this isn't a true gap between multiplets."}, {"higher_by_eV": {"HSE06": 0.1}, "net_spin_μB": 3, "structure": "One Se lies 1.65 Å inwards and 0.32 Å sideways from a site of Se, with 1 Ni at 2.31 Å and 2 Mo at 2.34 and 2.37 Å. One Ni lies 0.74 Å sideways from a site of Mo, with 5 Se at 2.31 Å and 2 Mo at 2.76 Å. A site of Se is empty, and around it Mo–Mo is 3.68 Å, against 3.28 Å in the perfect sheet. Its moments are opposed (a broken-symmetry state), so this isn't a true gap between multiplets."}]}, {"charge": -2, "method": "HSE06", "net_spin_μB": 2, "structure": "One Se lies 1.65 Å inwards and 0.32 Å sideways from a site of Se, with 1 Ni at 2.33 Å and 2 Mo at 2.35 Å. One Ni lies 0.76 Å sideways from a site of Mo, with 5 Se at 2.31 (×4) and 2.33 Å and 2 Mo at 2.75 Å. A site of Se is empty, and around it Mo–Mo is 3.74 Å, against 3.28 Å in the perfect sheet.", "largest_moments_μB": ["Mo 1.05", "Mo 1.04", "Mo -0.46", "Mo -0.46", "Ni 0.44", "Mo 0.14", "Mo 0.13"], "Bader_charges_e": ["Se -0.54", "Ni +0.34"], "one_electron_levels_in_the_gap_eV": {"HSE06": ["0.37 (×3): up, filled, 66% on Mo, 32% on Se", "0.90: up, filled, 55% on Mo, 35% on Se, 10% on Ni", "0.44: down, filled, 69% on Mo, 28% on Se", "0.74: down, filled, 66% on Mo, 32% on Se", "1.88: down, empty, 50% on Mo, 33% on Se, 17% on Ni"], "r²SCAN+rVV10 with spin–orbit coupling": ["0.39: filled", "0.46 (×3): filled", "0.73: filled", "0.89: filled", "1.34: empty", "1.42: empty"]}, "charge_correction_eV": 2.84, "nearest_atoms": ["Se 0.00 0.42 0.00", "Ni 0.00 -1.91 0.00", "Se 1.67 -2.10 1.59", "Se -1.67 -2.10 -1.59", "Se 1.67 -2.10 -1.59", "Se -1.67 -2.10 1.59", "Mo 1.87 1.85 0.00", "Mo -1.87 1.85 0.00", "Mo 1.71 -4.07 0.00", "Mo -1.71 -4.07 0.00", "Se 3.33 0.73 1.68", "Se 3.33 0.73 -1.68", "Se -3.33 0.72 1.68", "Se -3.33 0.72 -1.68", "Se -1.66 3.63 1.70", "Se -1.66 3.63 -1.70", "Se 1.66 3.63 1.70", "Se 1.66 3.63 -1.70", "Mo 3.41 -1.15 0.00", "Mo -3.41 -1.15 0.00", "Se 0.00 -4.95 1.64", "Se 0.00 -4.95 -1.64"], "next_states_found": [{"higher_by_eV": {"HSE06": 0.01}, "net_spin_μB": 0, "structure": "One Se lies 1.65 Å inwards and 0.32 Å sideways from a site of Se, with 1 Ni at 2.33 Å and 2 Mo at 2.34 Å. One Ni lies 0.75 Å sideways from a site of Mo, with 5 Se at 2.31 (×4) and 2.33 Å and 2 Mo at 2.77 Å. A site of Se is empty, and around it Mo–Mo is 3.71 Å, against 3.28 Å in the perfect sheet. Its moments are opposed (a broken-symmetry state), so this isn't a true gap between multiplets."}, {"higher_by_eV": {"HSE06": 0.11}, "net_spin_μB": 2, "structure": "One Ni lies 0.15 Å along the normal and 0.60 Å sideways from a site of Mo, with 5 Se at 2.31 (×4) and 2.58 Å and 2 Mo at 2.85 and 2.87 Å. A site of Se is empty, and around it Mo–Mo is 3.41 Å, against 3.28 Å in the perfect sheet. The two sites are 2.52 Å apart. Its moments are opposed (a broken-symmetry state), so this isn't a true gap between multiplets."}]}], "lowest_neutral_shapes_of_the_search": [{"method": "r²SCAN+rVV10, roughly, in the small cell", "above_the_lowest_eV": 0.0, "net_spin_μB": 0, "structure": "One Ni lies 0.17 Å along the normal and 0.66 Å sideways from a site of Mo, with 5 Se at 2.33 (×4) and 2.43 Å and 2 Mo at 2.81 Å. A site of Se is empty, and around it Mo–Mo is 3.43 Å, against 3.30 Å in the perfect sheet. The two sites are 2.52 Å apart."}, {"method": "r²SCAN+rVV10, roughly, in the small cell", "above_the_lowest_eV": 0.02, "net_spin_μB": 2, "structure": "One Se lies in the sheet's middle plane, in a hollow, with 1 Ni at 2.27 Å and 2 Mo at 2.35 and 2.38 Å. One Ni lies 0.72 Å sideways from a site of Mo, with 5 Se at 2.27 and 2.32 (×4) Å and 2 Mo at 2.77 Å. A site of Se is empty, and around it Mo–Mo is 3.77 Å, against 3.30 Å in the perfect sheet. A site of Se is empty, and around it Mo–Mo is 3.77 Å, against 3.30 Å in the perfect sheet."}, {"method": "r²SCAN+rVV10, roughly, in the small cell", "above_the_lowest_eV": 0.71, "net_spin_μB": 2, "structure": "One Se lies 1.39 Å from the sheet's middle plane, with 1 Ni at 2.34 Å, 2 Mo at 2.64 Å and 1 Se at 2.79 Å. One Ni lies 0.24 Å along the normal and 0.39 Å sideways from a site of Mo, with 5 Se at 2.31 (×2), 2.34 and 2.38 (×2) Å and 2 Mo at 3.02 Å. A site of Se is empty, and around it Mo–Mo is 3.48 Å, against 3.30 Å in the perfect sheet. A site of Se is empty, and around it Mo–Mo is 3.48 Å, against 3.30 Å in the perfect sheet."}], "run_times": ["r²SCAN+rVV10 single point in our DFT code (48 atoms): 16 s on 4 vCPUs (AMD EPYC).", "r²SCAN+rVV10 rough relaxations of the search, up to eight in turn, in our DFT code, 23 runs (47 atoms): 81 to 1,518 s each on 4 vCPUs (AMD EPYC 9755).", "relaxations with a learned potential, and not DFT (47 atoms): 3 s on one shared H100.", "r²SCAN+rVV10 single point in our DFT code, 7 runs (107 to 108 atoms): 37 to 223 s each on 16 vCPUs (AMD EPYC, AMD EPYC 9755, Intel Xeon 6975P-C, Intel Xeon Platinum 8488C).", "r²SCAN+rVV10 relaxation in our DFT code, 22 runs (107 atoms): 111 to 656 s each on 16 vCPUs (AMD EPYC 9755, Intel Xeon 6975P-C).", "HSE06 single point in our DFT code (108 atoms): 18 s on one H200.", "HSE06 relaxation in our DFT code, 25 runs (107 atoms): 15 to 77 s each on one H100.", "HSE06 search for a lower electronic state in our DFT code, 6 runs (107 atoms): 63 to 110 s each on one H100.", "r²SCAN+rVV10 search for a lower electronic state in our DFT code, 8 runs (107 atoms): 728 to 1,759 s each on 16 vCPUs (AMD EPYC 9755).", "screened hybrid single point in our DFT code (108 atoms): 23 s on one H200.", "screened hybrid single point with a search for a lower electronic state in our DFT code, 5 runs (107 atoms): 125 to 195 s each on one H100.", "rev-vdW-DF2 single point in our DFT code (108 atoms): 30 s on 16 vCPUs (AMD EPYC).", "rev-vdW-DF2 relaxation with a search for a lower electronic state in our DFT code, 5 runs (107 atoms): 138 to 418 s each on 16 vCPUs (AMD EPYC 9755, Intel Xeon 6975P-C).", "r²SCAN+rVV10 spin–orbit single point in our DFT code (108 atoms): 14 s on one H200.", "r²SCAN+rVV10 spin–orbit single point with a search for a lower electronic state in our DFT code, 5 runs (107 atoms): 28 to 60 s each on one H100."]}